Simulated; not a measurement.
{"film": "amorphous InGaZnO₄", "defect": "one added H", "series": "Added H atoms in amorphous InGaZnO₄, from site to site", "method": "Plane-wave PAW DFT in our DFT code, at the one k-point (¼, ¼, ¼) and at the film's own fixed lattice. r²SCAN found the structures, with the middle of a smooth cutoff at 330 eV in the searches and then at 540 eV. HSE06, DD-PBE0 and HISS are single points at those structures, at 510 eV. DD-PBE0 has 1/ε∞ = 0.276 of exact exchange, by the film's calculated ε∞, and HISS is a double range-separated hybrid. An even number of electrons was relaxed without spin, and then tested for a lower magnetic state in r²SCAN, but in the hybrids only at saddles with a narrow gap. \"HSE06, relaxed\" is no single point, but has each structure converged again in HSE06. At each charge DFT relaxed starting structures about the site, and for a full shell that stayed there a learned potential proposed more. The lowest form at the site was taken, which needn't be the lowest in the cell. Where hops were searched, it then settled, step by step, into any lower minimum that it reaches with its electrons kept, either over less than 0.2 eV or, if that minimum is no hop away, by a way no higher than its lowest hop. Values are for the settled form unless they say otherwise. H was searched throughout one sphere, of radius 3.5 Å about an O, so its forms lie at different places. At +1 it's a hydroxyl. At −1 it was searched as H⁻ on metal, and separately as a hydroxyl beside two electrons that metals trap within 4.2 Å of the H, and a level takes the lower of those in each method unless it says otherwise. That second search mostly began by drawing two metals together as the O between them made way. It had no learned potential, hops or settling, so how fast its form arises is unknown, and charge 0 wasn't started from it. A formation energy has the Fermi level at the conduction edge, counts O from ½O₂ and H from ½H₂ at rest, and has Kumagai and Oba's correction for a charge's images. A level (q/q′) is the Fermi level at which those charges tie. Levels are counted from the same method's conduction edge in the perfect cell, with its atoms at rest, so a negative one is in the gap and a positive one in the band. That edge is at Γ, from a 2×2×2 mesh. Electrons that spread over more than a quarter of the atoms are the band's, and give no value. Atoms' shares and charges, lengths and harmonic wavenumbers are r²SCAN's. A free energy adds the ideal gas and three modes for each atom that comes or goes, and no other change in the film's vibrations or edges. To see whether the glass itself had relaxed, each full shell's form was undone, with any missing O put back in the best of up to 25 holes. A form one hop away wasn't, and may include such a gain. It's the end of one of the lowest few hops, and others may end lower. In, Ga and Zn count as bonded to O within 2.65, 2.35 and 2.5 Å, and to H within 2.45, 2.2 and 2.25. A bond to O is broken or made if it passes that by 0.15 Å on both sides. Coordinates are in Å from the O, the vacant site, the H or the middle of two H.", "film's_making": "The film is modelled by 8 cubic, periodic and stoichiometric cells of 168 atoms, with no surface and no hydrogen of their own. A learned potential cooled each from a melt, at 10 K/ps from 1,900 to 700 K, at no pressure. r²SCAN relaxed the cells to zero pressure, though a cube keeps a shear stress of about 1 GPa, and aged them: it put a vacancy (neutral, and +2) or a proton at each O, or a hydride beside each metal atom, relaxed, undid that and relaxed again, and kept any form that was over 0.04 eV lower with no O–O or metal–metal bond. A wider search can still find lower ones. A sputtered or ALD film isn't made so, and its structure may differ.", "known_errors": "At 34 sites r²SCAN's search was repeated with twice the effort and another seed. Of their 60 forms, 49 kept their energy within 0.05 eV. Seven came out lower, by up to 0.4 eV (about 30% of r²SCAN's gap), and four higher, by up to 0.75. Forms in five compositions were relaxed again in cells eight times as large, in r²SCAN at the lower cutoff and with no new search. Some bare vacancies then gave their electrons to the band, and fell by 0.4 to 1.5 eV (30% of r²SCAN's gap or more), so the small cell can hold forms that a film wouldn't. They were all three neutral ones whose filled level lay within 0.3 eV of the conduction edge, three of 13 from there to 0.7, and seven of nine at +1 within 0.6, but none of 13 deeper forms. With electrons kept at the defect, 39 levels moved by 0.05 eV (root mean square; 4% of that gap), and 81 formation energies by 0.06, but 20 others, in which more than five atoms move over 0.5 Å, by 0.18 (15%). At the same structures, 16 r²SCAN levels differed in VASP by 0.04 eV, and 40 formation energies by 0.07 (root mean squares; 3 and 5% of the gap). From each method's conduction edge, 29 levels lay on average 0.57 eV higher in r²SCAN than in the RPA with G₀W₀'s edge, and 0.40 higher in HSE06 (19 and 14% of G₀W₀'s gap). DD-PBE0's and HISS's differed from the RPA's by 2 and 5% of it (root mean squares), though their gaps are 17% wider. Those tests were made before the hydroxyl was searched at −1. With about twice the starts its energy stayed within 0.05 eV at 17 of 24 sites, fell at six, by up to 0.3 eV (about 25% of r²SCAN's gap), and rose at one, by 0.4. A site then also starts from the whole cell's other minima, which lowered about one in eight, by a median of 0.3 eV and up to 1.2. Others may be missed by as much. In cells eight times as large, 20 forms with two electrons trapped beside one H were relaxed again too. Five of the nine whose filled level lay over r²SCAN's conduction edge or within 0.3 eV of it gave them to the band, but none of 11 deeper ones. With their electrons kept, their levels moved by 0.05 eV (root mean square; 3% of r²SCAN's gap). With the hydroxyl, 13 r²SCAN levels differed in VASP by 0.02 eV (2% of the gap), and 11 lay on average 0.57 eV over the RPA's, HSE06's 0.36 over, DD-PBE0's 0.04 under and HISS's 0.06 over (19, 12, 1 and 2% of G₀W₀'s gap). The correction for images puts its whole charge at the H, which by a model of two point charges lowers its level by about 0.02 eV.", "lab_check": "We found no measured thermodynamic level or formation energy of this defect in an amorphous film, so those and their trends with composition are unchecked. r²SCAN and HSE06 make H a shallow donor in crystalline ZnO, In₂O₃ and β-Ga₂O₃, as H or muonium is observed to be, while DD-PBE0 and HISS put its (+1/−1) level 0.3 eV under β-Ga₂O₃'s conduction edge. In dense amorphous InGaZnO₄ each method makes the lowest H⁺ stabler than the lowest H⁻ up to the conduction edge, in all eight cells, and in HSE06 no neutral atom was stable at any of 58 sites, as measured carriers and muons imply. A hydroxyl beside two trapped electrons, which was searched after that check, is stabler than the cell's lowest H⁺ at the edge in one of them in DD-PBE0 and HISS, and in none in r²SCAN or HSE06. With no bar set, H⁻'s filled level there (at the 50 or so sites where it stood out from the valence band) was on average 27% shallower in HSE06 than a measured state that grows with H but may be OH's, and 3 to 6% deeper in HISS and DD-PBE0. Five of hydrogen's harmonic wavenumbers in crystalline ZnO and In₂O₃ were 5.3% from measured ones in r²SCAN (root mean square, with the stretches' anharmonicity taken out), which just misses our bar of 5%. HSE06's gap of amorphous InGaZnO₄ is 21% under measured ones, and DD-PBE0's and HISS's are 8 to 9% over.", "cell": {"atoms": "In24 Ga24 Zn24 O96", "side_Å": 12.75, "film's_density_g/cm³": 5.84}, "site": "cell 6, site 92, an O that was chosen at random, apart from its cell's others", "cell's_gap_eV": {"r²SCAN": 1.39, "HSE06": 2.47, "DD-PBE0": 3.43, "HISS": 3.43, "HSE06, relaxed": 2.52}, "calculated_static_permittivity_in_the_correction": 13.1, "charges": [{"charge": "+1", "starting_structures": "59, of which 9 went to another place or bonding", "hydrogen_is": "a hydroxyl", "hydrogen": [{"nearest_O_Å": 0.985, "next_O_Å": 1.85, "between_those_O_Å": 2.81, "nearest_O's_metals": "Ga at 1.85 Å (4 O), Ga at 2.14 Å (6 O)", "Bader_charge_e": 0.62}], "from_the_chosen_site_Å": 3.48, "film's_change": {"furthest_move": "Zn by 1.61 Å", "move_over_0.5_Å": "3 Zn and 2 O", "bonds_broken": "1 Ga–O and 2 Zn–O", "bonds_made": "2 Zn–O"}, "atoms_within_3.5_Å_xyz": "H 0.00 0.00 0.00; O -0.14 0.12 0.97; O 0.60 -0.63 -1.63; Zn 0.76 -2.25 -0.49; Ga -1.88 0.52 1.45; Ga 1.80 -0.06 1.85; Zn 1.91 0.75 -1.61; O 2.30 1.22 0.34; O 2.19 -1.60 0.71; O -1.09 -2.81 -0.10; O 0.64 2.06 -2.33; Ga -0.77 1.14 -2.97; O -2.32 1.34 -1.99; Zn -2.75 -1.94 -0.45", "H's_wavenumbers_cm⁻¹": [3327, 1178, 759], "formation_energy_eV": {"r²SCAN": -0.64, "HSE06": -0.38, "DD-PBE0": 0.02, "HISS": 0.03, "HSE06, relaxed": -0.37}, "of_which_the_images'_correction_in_r²SCAN_eV": 0.08, "to_add_for_a_free_energy_eV": {"for its H, against 0.05 bar of H₂": {"100 °C": 0.44}}}, {"charge": "0", "searched_without": "any start from the hydroxyl beside trapped electrons, which with one electron may be a form too, and the lowest", "starting_structures": "2, of which 2 gave electrons to the conduction band", "no_form": "r²SCAN found none here, and the hybrids weren't tried."}, {"charge": "−1", "searched_as": "H⁻ on metal", "starting_structures": "45, of which 6 went to another place or bonding and 3 gave electrons to the conduction band", "hydrogen_is": "H on metal", "hydrogen": [{"nearest_O_Å": 2.433, "its_metals": "Zn at 1.71 Å (4 O), Ga at 1.80 Å (4 O)", "Bader_charge_e": -0.46}], "from_the_chosen_site_Å": 2.14, "film's_change": {"furthest_move": "O by 0.32 Å"}, "atoms_within_3.5_Å_xyz": "H 0.00 0.00 0.00; Zn -0.92 -1.44 0.01; Ga 0.04 0.67 1.67; O 1.90 0.44 1.45; O -0.68 1.50 -1.80; O -1.57 -0.48 1.81; O 0.73 -2.47 0.40; O -1.02 2.14 1.14; Zn 2.32 -1.40 -0.03; O 2.38 0.08 -1.54; O -1.84 -1.32 -1.80; Ga 1.06 1.24 -2.43; Zn 2.58 1.43 -0.13; Ga -2.20 0.47 -1.96; Zn -0.59 3.06 -0.54; O 1.58 2.68 -1.24; In -2.93 1.15 1.33", "H's_wavenumbers_cm⁻¹": [1338, 1152, 828], "highest_filled_Kohn–Sham_level_with_over_8%_on_H,_where_near_or_over_the_valence_edge_eV": {"r²SCAN": -0.85, "HSE06": -1.74, "DD-PBE0": -2.66, "HISS": -2.51, "HSE06, relaxed": -1.8}, "formation_energy_eV": {"r²SCAN": 1.42, "HSE06": 1.27, "DD-PBE0": 0.86, "HISS": 0.91, "HSE06, relaxed": 1.24}, "of_which_the_images'_correction_in_r²SCAN_eV": 0.12, "to_add_for_a_free_energy_eV": {"for its H, against 0.05 bar of H₂": {"100 °C": 0.32, "250 °C": 0.45}}}, {"charge": "−1", "searched_as": "a hydroxyl beside two trapped electrons", "starting_structures": "98, of which 47 gave electrons to the conduction band, 6 went to another place or bonding and 2 trapped their charge elsewhere in the film", "hydrogen_is": "a hydroxyl", "hydrogen": [{"nearest_O_Å": 0.992, "next_O_Å": 1.68, "between_those_O_Å": 2.66, "nearest_O's_metals": "Zn at 2.04 Å (4 O), In at 2.10 Å (4 O)", "Bader_charge_e": 0.62}], "trapped_electrons": {"of_the_highest_filled_level": "Zn with 3 O has 20% (and gains 0.45 e), In with 4 O has 18% (and gains 0.61 e)", "closest_of_those_metals": "Zn–In at 2.52 Å, against 3.02 in the perfect film"}, "from_the_chosen_site_Å": 3.37, "film's_change": {"furthest_move": "O by 1.58 Å", "move_over_0.5_Å": "3 O and 1 Zn", "bonds_broken": "3 In–O and 3 Zn–O", "bonds_made": "1 Ga–O"}, "atoms_within_3.5_Å_xyz": "H 0.00 0.00 0.00; O -0.84 0.50 -0.18; O 1.37 -0.96 0.05; Zn -0.57 2.00 -1.53; O 0.45 -0.30 -2.59; Ga 1.36 -1.58 -1.69; In -2.57 -0.15 0.82; Zn 0.73 -2.36 1.23; Ga 2.75 0.29 0.51; In 0.37 1.19 2.64; O 0.23 -1.01 2.74; In -1.57 -0.91 -2.36; O 2.39 1.70 -0.54; O -2.72 -1.51 -0.72; O 2.38 0.72 2.25; O -0.11 -2.80 -1.90; O -2.00 1.15 -2.55; Zn -1.11 2.92 1.55", "H's_wavenumbers_cm⁻¹": [3139, 1096, 876], "trapped_electrons'_Kohn–Sham_level_eV": {"r²SCAN": -0.49, "HSE06": -1.12, "DD-PBE0": -1.97, "HISS": -1.68, "HSE06, relaxed": -1.15}, "formation_energy_eV": {"r²SCAN": 0.96, "HSE06": 0.7, "DD-PBE0": 0.3, "HISS": 0.42, "HSE06, relaxed": 0.65}, "of_which_the_images'_correction_in_r²SCAN_eV": 0.09, "to_add_for_a_free_energy_eV": {"for its H, against 0.05 bar of H₂": {"100 °C": 0.43}}, "relaxed_at_+1,_in_r²SCAN_at_the_lower_cutoff": {"over_the_form_given_at_+1_eV": 0.6, "film's_furthest_atom_from_its_first_place_Å": 0.4}}], "level_(+1/−1)_from_the_conduction_edge_eV": {"r²SCAN": 0.8, "HSE06": 0.54, "DD-PBE0": 0.14, "HISS": 0.19, "HSE06, relaxed": 0.51}, "that_level_with_each_form_at_−1_eV": {"searched as H⁻ on metal": {"r²SCAN": 1.03, "HSE06": 0.82, "DD-PBE0": 0.42, "HISS": 0.44, "HSE06, relaxed": 0.81}, "searched as a hydroxyl beside two trapped electrons": {"r²SCAN": 0.8, "HSE06": 0.54, "DD-PBE0": 0.14, "HISS": 0.19, "HSE06, relaxed": 0.51}}, "stable_charge_at_the_conduction_edge,_before_any_hop": {"r²SCAN": "+1", "HSE06": "+1", "DD-PBE0": "+1", "HISS": "+1", "HSE06, relaxed": "+1"}, "those_methods_agree_on_it": true, "notes": ["At charge +1, the film doesn't go back once the defect is undone, but in r²SCAN stays 0.14 eV over where it began."], "note_on_the_runs": "A run of rough relaxations has up to four, with the time of all and the steps of the longest.", "run_times": ["rough r²SCAN relaxations of a search, in our DFT code, 30 runs (168 to 169 atoms): 46 to 490 s each on 8 vCPUs (AMD EPYC, Intel Xeon).", "relaxations with a learned potential, and not DFT, 2 runs (169 atoms): 6 to 7 s each on one shared H100.", "rough r²SCAN relaxations of a search, in our DFT code, 31 runs (168 to 169 atoms): 53 to 2,616 s each on 4 vCPUs (AMD EPYC, Intel Xeon).", "r²SCAN relaxation and single point, in our DFT code, 4 runs (168 to 169 atoms): 162 to 337 s each on 8 vCPUs (AMD EPYC, Intel Xeon).", "single points in HSE06, DD-PBE0, HISS, with the search for lower states, in our DFT code, 2 runs (169 atoms): 51 to 52 s each on one H100.", "HSE06 relaxation and single point, in our DFT code, 2 runs (169 atoms): 23 to 34 s each on one H100.", "r²SCAN force constants by finite differences, in our DFT code, 3 runs (169 atoms): 199 to 757 s each on 8 vCPUs (AMD EPYC, Intel Xeon).", "single points in HSE06, DD-PBE0, HISS, with the search for lower states, in our DFT code, 2 runs (168 to 169 atoms): 38 to 39 s each on one H200.", "HSE06 relaxation and single point, in our DFT code, 2 runs (168 to 169 atoms): 20 s each on one H200.", "the molecule H₂ in each method, in our DFT code (2 atoms): 114 s on 8 vCPUs (AMD EPYC).", "r²SCAN relaxation and single point, in our DFT code (168 atoms): 17 s on one H100.", "single points in r²SCAN, HSE06, DD-PBE0, HISS, with the search for lower states, in our DFT code (168 atoms): 146 s on one H100.", "single points in HSE06, with the search for lower states, in our DFT code (168 atoms): 40 s on one H100."]}